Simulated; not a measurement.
{"formula": "BaCa6Mg2", "space_group": "P4/mmm", "property": "Bader charges", "method": {"name": "r²SCAN, with Bader's analysis of the density", "program": "our DFT code", "known_error": "In our tests on over 100 crystals, our DFT code's and VASP's mean charges of an element differed by 0.01 e in the median, and by about 0.3 e at most, in perchlorates, where our DFT code's match a calculation with all the electrons."}, "notes": ["Sites are numbered by element in the order of the structure's list, and are given only where an element's atoms differ by 0.05 e or more.", "A Bader charge is not an oxidation state: in a salt it's usually smaller, and in an alloy it also counts how the atoms share the space.", "Our own script averages the atoms' charges, and gives any maximum of the density on a bond between two like atoms of a non-metal or metalloid to those atoms.", "Electrons between the atoms, as in an electride, count as an atom's unless the density has a maximum there."], "values": {"mean_charges_e": {"Ba": 1.15, "Ca": 0.38, "Mg": -1.7}, "charges_of_unlike_sites_e": {"Ca1": -0.64, "Ca2": 0.51, "Ca3": 0.6}, "mean_basin_volumes_Å3": {"Ba": 38.6, "Ca": 36.1, "Mg": 63.5}}, "structure": {"cell": {"a": 5.408, "c": 13.075}, "sites": [["Ba", "1a", 0, 0, 0], ["Ca", "1b", 0, 0, 0.5], ["Ca", "1d", 0.5, 0.5, 0.5], ["Ca", "4i", 0, 0.5, 0.2779], ["Mg", "2h", 0.5, 0.5, 0.1135]], "relaxed_in": "r²SCAN", "starting_structure": "a calculated one from the Alexandria database"}, "ground_state": {"method": "r²SCAN", "program": "our DFT code", "energy_above_hull_meV_per_atom": 74, "magnetic_order": "none"}, "notes_on_the_results": {"notes": ["The remaining notes are on the crystal's structure and ground state.", "Another structure of this formula, one from Alexandria in space group C2/m, lies 40 meV per atom below the crystal."]}, "run_times": {"this_property": ["Our DFT code, r²SCAN single point with Bader charges (9 atoms, 256 k-points): 43 s on 4 vCPUs (Intel Xeon)."]}}